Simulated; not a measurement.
{"formula": "Na3PSe4", "space_group": "I-43m", "property": "dielectric response", "method": {"name": "r²SCAN perturbation theory, at 0 K", "program": "dft", "known_error": "In our tests against measurements, in r²SCAN, electronic permittivities of main-group and closed-shell compounds were typically 4% too high (65 crystals), and static ones under 20 were 4% off (85, mostly measured at room temperature)."}, "notes": ["The indices and the reflectance, at normal incidence, hold well below the gap and above the vibrations, and the polarisability is by Clausius and Mossotti's relation.", "Tensors have x along a and y in the plane of a and b, and a Born tensor is that of the atom at its site's listed position, with a row for each direction of the field.", "The listed frequencies are harmonic, at Γ and transverse, with each degenerate set given once. Stability away from Γ wasn't calculated.", "The static permittivity is for a cell that keeps its shape, so it leaves out any part from a piezoelectric strain.", "The remaining notes are on the crystal's structure and ground state.", "The gap in r²SCAN is typically 20 to 30% too narrow, by our tests."], "structure": {"cell": {"a": 7.306}, "sites": [["Na", "6b", 0, 0.5, 0.5], ["P", "2a", 0, 0, 0], ["Se", "8c", 0.1758, 0.1758, 0.1758]], "relaxed_in": "r²SCAN", "starting_structure": "a calculated one from the Materials Project"}, "values": {"static_permittivity": 11.3, "electronic_permittivity": 4.71, "ionic_permittivity": 6.62, "refractive_index": 2.17, "principal_refractive_indices": [2.17, 2.17, 2.17], "birefringence": 0.0, "reflectance_below_the_gap": 0.136, "electronic_polarisability_Å3_per_formula_unit": 25.7, "static_permittivity_tensor": [[11.3, 0, 0], [0, 11.3, 0], [0, 0, 11.3]], "electronic_permittivity_tensor": [[4.71, 0, 0], [0, 4.71, 0], [0, 0, 4.71]], "born_charges_e": [{"site": "Na", "mean": 1.24, "tensor": [[1.49, 0, 0], [0, 1.11, 0], [0, 0, 1.11]]}, {"site": "P", "mean": 2.41}, {"site": "Se", "mean": -1.53, "tensor": [[-1.53, -0.2, -0.2], [-0.2, -1.53, -0.2], [-0.2, -0.2, -1.53]]}], "infrared_active_frequencies_cm-1": [71, 147, 184, 411], "permittivity_that_each_adds": [4.98, 0.09, 1.18, 0.37], "other_optical_frequencies_cm-1": [70, 129, 140, 225], "highest_polar_longitudinal_frequency_cm-1": 429}, "ground_state": {"method": "r²SCAN", "program": "dft", "energy_above_hull_meV_per_atom": 0, "magnetic_order": "none"}, "notes_on_the_results": {"notes": ["Of the 6.62 that the ions add to the mean permittivity, 4.98 comes from the vibration at 71 cm⁻¹ (kinetic energy 87% Na and 10% Se) and 1.18 from that at 184 cm⁻¹ (64% Na and 35% Se). The polar vibrations' mean frequency, weighted by what each adds and taken over inverse squares, is 80 cm⁻¹.", "The lowest optical vibration's kinetic energy is 89% Se and 11% Na, and the highest one's 83% P and 17% Se."]}, "run_times": {"this_property": ["r²SCAN DFPT Γ-point phonons, permittivity and Born charges with their ground state (8 atoms, 5×5×5 k-mesh, further k-points of its own for the field's response): 23 s on 16 vCPUs (AMD EPYC)."]}}